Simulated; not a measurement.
{"formula": "CoIrGe", "space_group": "Pnma", "property": "relaxed structure and formation energy", "method": {"name": "r²SCAN", "program": "our DFT code", "known_error": "On magnetic metals in our tests, it missed measured formation enthalpies by 0.08 eV per atom and volumes by 2% on average. Its competing phases and elements may have used any of our builds. Put on one zero, their energies agreed within 0.13 meV per atom in nine of ten, but about one magnetic run in fifty ended in another state."}, "notes": ["A learned potential took the relaxation's first steps, and DFT finished it. No distortion of lower symmetry was looked for, except any that an order of spins or orbitals brings, so the crystal may be unstable against one.", "The values with spin–orbit coupling rest on a further run, with no atom moved and the spins started along c. All the others leave it out. In our tests on six compounds, our DFT code and VASP differed by 0.01 eV per atom on average in the coupling's effect on the formation energy.", "The hull is built from a list of measured and predicted phases of these elements, in the same method. Most of those were relaxed by a learned potential and then loosely by DFT, which in a few left the potential's cell as it was.", "In our tests the cohesive energies of 22 transition metals missed by 0.4 eV per atom on average, and a compound carries its elements' errors in proportion.", "The states at the Fermi level are averaged over about 0.1 eV.", "The formation energy is relative to ferromagnetic fcc Co (lower in r²SCAN than its usual form), fcc Ir and diamond Ge.", "Our list of phases has no other structure of this formula, so none was compared.", "r²SCAN puts the magnetic metals Cr, Fe and Co too low in energy beside many of their compounds, so one that has been made can seem unstable, most of all where that element is among its competing phases. In our tests, the formation energies of CoSb, Co₂P, Zr₂Co, HfCo₂, FeGe, FeSi and Cr₃Si lay about 0.1 to 0.2 eV per atom above measured ones, but those of Pt's alloys with Cr or Fe (CrPt₃, FePt, FePt₃ and Fe₃Pt) lay about as far below.", "r²SCAN can give a metal moments that are too large, or that the real one lacks, and can choose the wrong order."], "caution": "Some of these results are doubtful; see the notes after them.", "values": {"formation_energy_eV_per_atom": -0.104, "energy_above_hull_meV_per_atom": 119, "cohesive_energy_eV_per_atom": 5.35, "band_gap_eV": 0.0, "states_at_fermi_level_per_eV_per_atom": 0.49, "unenhanced_sommerfeld_coefficient_mJ_per_K2_per_mol_of_atoms": 1.15, "density_g_per_cm3": 13.64, "volume_Å3_per_atom": 13.14, "magnetic_order": "ferromagnetic", "kind_of_order_is_decided_in_this_method": false, "net_moment_μB_per_formula_unit": 1.52, "formation_energy_with_spin_orbit_eV_per_atom": -0.091, "band_gap_with_spin_orbit_eV": 0.0, "states_at_fermi_level_with_spin_orbit_per_eV_per_atom": 0.51, "dimensions_of_bonding": 3, "is_polar": false, "nearest_neighbours_Å": {"Co–Ge": 2.46, "Ir–Ge": 2.48}, "neighbours": {"Co": "5 Ge (2 at 2.46, 1 at 2.72 and 2 at 2.74 Å), 2 Co at 2.60 Å and 6 Ir (1 at 2.67, 2 at 2.77 and 3 at 2.83 Å)", "Ir": "5 Ge at 2.48 to 2.61 Å, 6 Co (1 at 2.67, 2 at 2.77 and 3 at 2.83 Å) and 2 Ir at 2.91 Å", "Ge": "5 Co (2 at 2.46, 1 at 2.72 and 2 at 2.74 Å) and 5 Ir at 2.48 to 2.61 Å"}, "shortest_distances_of_other_pairs_Å": {"Ge–Ge": 3.27}, "lowest_mixture_of_other_formulas": [{"formula": "IrGe", "space_group": "Pnma", "share_of_atoms": 0.667, "formation_energy_eV_per_atom": -0.335, "structure_is_from": "the Materials Project"}, {"formula": "Co", "share_of_atoms": 0.333}], "energy_above_that_mixture_meV_per_atom": 119}, "structure": {"cell": {"a": 5.148, "b": 3.987, "c": 7.68}, "sites": [["Co", "4c", 0.0352, 0.25, 0.2268], ["Ir", "4c", 0.1865, 0.25, 0.5589], ["Ge", "4c", 0.1877, 0.25, 0.8876]], "relaxed_in": "r²SCAN", "before_relaxation": {"source": "a calculated one from the Alexandria database", "space_group": "Pnma", "cell": {"a": 5.235, "b": 3.987, "c": 7.671}, "sites": [["Co", "4c", 0.034, 0.25, 0.2215], ["Ir", "4c", 0.1817, 0.25, 0.5599], ["Ge", "4c", 0.1867, 0.25, 0.8883]]}}, "notes_on_the_results": {"notes": ["The magnetic order is undecided, since the lowest states are too close to rank with confidence."]}, "run_times": {"relaxation_and_ground_state": ["The learned potential PET-OMat, first guess at the structure, which DFT may not use (12 atoms): 9 s on 4 vCPUs (AMD EPYC).", "Our DFT code, r²SCAN single point, 2 runs (12 atoms): 11 s (288 k-points, light settings) and 14 s (72 k-points, spin-polarised) on 4 vCPUs (Intel Xeon).", "Our DFT code, r²SCAN single point, 15 runs (spin-polarised): from 11 s (12 atoms, 288 k-points, light settings) to 74 s (24 atoms, 144 k-points, light settings) on 16 vCPUs (Intel Xeon), summing to 8.2 min.", "Our DFT code, r²SCAN relaxation, 3 runs (spin-polarised): from 28 s (12 atoms, 240 k-points, 7 steps) to 75 s (12 atoms, 240 k-points, 10 steps) on 16 vCPUs (Intel Xeon), summing to 2.5 min.", "Our DFT code, r²SCAN single point with band energies (12 atoms, 560 k-points, bands at 250 k-points, spin-polarised): 42 s on 16 vCPUs (Intel Xeon).", "Our DFT code, r²SCAN single point with density of states (12 atoms, 120 k-points, 960-point k-mesh for the density of states, spin-polarised): 22 s on 16 vCPUs (Intel Xeon).", "Our DFT code, r²SCAN+SOC single point with density of states (12 atoms, 120 k-points, 960-point k-mesh for the density of states): 1.7 min on 16 vCPUs (Intel Xeon).", "Together these used 3.6 vCPU-hours."]}}